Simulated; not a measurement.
{"formula": "Tl2InPaF8", "space_group": "I-4m2", "property": "band gap", "method": {"name": "HSE06, without phonons or spin–orbit coupling, but for the values that name the coupling", "program": "dft", "known_error": "In our three tests on gaps that end in an empty f level, HSE06 without spin–orbit coupling lay 0 to 1.1 eV above the measured optical gap."}, "notes": ["The change that spin–orbit coupling makes to the gap is from HSE06 made self-consistent with it.", "In our tests on five halides of Tl or Pb, HSE06's gap with the coupling was 0.4 to 1.0 eV narrower than the measured one.", "Coordinates of k are in the reciprocal axes of the conventional cell.", "The remaining notes are on the crystal's structure and ground state.", "Few compounds of Pa have been made, so a missing competing phase is likelier than usual."], "values": {"band_gap_eV": 3.56, "gap_type": "indirect", "valence_top_at": "zone-boundary point k = (0.5, 0.5, 0)", "conduction_bottom_at": "zone-boundary point k = (0, 0, 1)", "least_direct_gap_eV": 3.62, "least_direct_gap_at": "zone-boundary point k = (0.5, 0.5, 0)", "band_gap_with_spin_orbit_eV": 3.34, "least_direct_gap_with_spin_orbit_eV": 3.4}, "structure": {"cell": {"a": 6.161, "c": 12.138}, "sites": [["Tl", "2a", 0, 0, 0], ["Tl", "2c", 0, 0.5, 0.25], ["In", "2b", 0, 0, 0.5], ["Pa", "2d", 0, 0.5, 0.75], ["F", "16j", 0.2068, 0.2913, 0.6443]], "relaxed_in": "r²SCAN", "starting_structure": "a calculated one from the Alexandria database"}, "ground_state": {"method": "r²SCAN", "program": "dft", "energy_above_hull_meV_per_atom": 47, "band_gap_eV": 2.59, "band_gap_with_spin_orbit_eV": 2.33, "magnetic_order": "none"}, "run_times": {"this_property": ["HSE06 single point with band energies, 2 runs (12 atoms): 15 s (16 k-points, bands at 1 k-point) and 93 s (75 k-points, bands at 4 k-points) on 16 vCPUs.", "HSE06+SOC single point with band energies (12 atoms, 16 k-points, bands at 1 k-point): 1.7 min on 16 vCPUs (Intel Xeon).", "Together these used 56 vCPU-minutes."]}}